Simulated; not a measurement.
{"formula": "MgNb4VO12", "space_group": "P1", "property": "electric field gradients and quadrupole couplings", "method": {"name": "r²SCAN+U (U = 1 eV on V)", "program": "dft", "known_error": "In our tests on 74 crystals, none a known magnet or with a U, 83 quadrupole couplings lay typically 10% from the measured ones, but small ones can be far off, and in four salts with nearly degenerate d orbitals Fe's Mössbauer splittings were mostly 1.6 to 3 times too large."}, "notes": ["The gradients are for atoms at rest. Vzz is the tensor's principal value of largest size. A coupling is the size of eQVzz/h, for the isotope's tabulated quadrupole moment Q (Stone, IAEA, INDC(NDS)-0833, 2021). A site's number counts its element's sites in the structure's order.", "The gradients are those of the magnetic state, whose order, uneven filling of the orbitals or slight distortion can give a site a gradient or an asymmetry that the structure's symmetry forbids. Where it makes a site's atoms differ, the largest is given. An NQR line leaves out the hyperfine field of that order, which would split it.", "The remaining notes are on the crystal's structure and ground state.", "In our tests on oxides, the gap in r²SCAN with a U missed measured ones by 0.5 eV on average, and was about as often too wide as too narrow.", "r²SCAN+U can choose the wrong magnetic order, or give one to a crystal that really has none."], "caution": "Some of these results are doubtful; see the notes after them.", "structure": {"cell": {"a": 5.144, "b": 5.516, "c": 7.707, "alpha": 84.37, "beta": 89.74, "gamma": 89.84}, "sites": [["Mg", "1a", 0, 0.0004, -0.0003], ["Nb", "1a", 0.0062, 0.4387, 0.7104], ["Nb", "1a", 0.0103, 0.4079, 0.2345], ["Nb", "1a", 0.5074, 0.9383, 0.7113], ["Nb", "1a", 0.5068, 0.9095, 0.2382], ["V", "1a", 0.5098, 0.5132, 0.0121], ["O", "1a", 0.118, 0.3952, 0.4576], ["O", "1a", 0.1957, 0.0817, 0.7796], ["O", "1a", 0.1991, 0.7046, 0.1333], ["O", "1a", 0.3088, 0.1957, 0.1355], ["O", "1a", 0.3182, 0.5809, 0.7799], ["O", "1a", 0.3958, 0.8981, 0.4614], ["O", "1a", 0.6402, 0.8704, 0.956], ["O", "1a", 0.6855, 0.5759, 0.2507], ["O", "1a", 0.7042, 0.2056, 0.6575], ["O", "1a", 0.8116, 0.7074, 0.6532], ["O", "1a", 0.8262, 0.0775, 0.2429], ["O", "1a", 0.8781, 0.3741, 0.9553]], "relaxed_in": "r²SCAN+U (U = 1 eV on V)", "starting_structure": "a calculated one from the Materials Project"}, "values": {"sites": {"Mg": {"Vzz_1e21_V_per_m2": -1.2, "asymmetry": 0.61, "isotope": "25Mg", "quadrupole_coupling_size_MHz": 5.75, "highest_NQR_line_MHz": 1.62}, "Nb1": {"Vzz_1e21_V_per_m2": 5.52, "asymmetry": 0.99, "isotope": "93Nb", "quadrupole_coupling_size_MHz": 42.7, "highest_NQR_line_MHz": 6.52}, "Nb2": {"Vzz_1e21_V_per_m2": 1.79, "asymmetry": 0.33, "Vzz_axis": "at 87° to its shortest bond (to O)", "isotope": "93Nb", "quadrupole_coupling_size_MHz": 13.9, "highest_NQR_line_MHz": 2.29}, "Nb3": {"Vzz_1e21_V_per_m2": -5.83, "asymmetry": 0.95, "Vzz_axis": "at 59° to its shortest bond (to O)", "isotope": "93Nb", "quadrupole_coupling_size_MHz": 45.1, "highest_NQR_line_MHz": 6.94}, "Nb4": {"Vzz_1e21_V_per_m2": 1.59, "asymmetry": 0.65, "Vzz_axis": "at 55° to its shortest bond (to O)", "isotope": "93Nb", "quadrupole_coupling_size_MHz": 12.3, "highest_NQR_line_MHz": 1.98}, "V": {"Vzz_1e21_V_per_m2": -2.7, "asymmetry": 0.53, "isotope": "51V", "quadrupole_coupling_size_MHz": 3.4, "highest_NQR_line_MHz": 0.706}, "O1": {"Vzz_1e21_V_per_m2": 1.45, "asymmetry": 0.9, "isotope": "17O", "quadrupole_coupling_size_MHz": 0.9, "highest_NQR_line_MHz": 0.242}, "O2": {"Vzz_1e21_V_per_m2": -2.32, "asymmetry": 0.6, "isotope": "17O", "quadrupole_coupling_size_MHz": 1.43, "highest_NQR_line_MHz": 0.405}, "O3": {"Vzz_1e21_V_per_m2": -3.21, "asymmetry": 0.43, "isotope": "17O", "quadrupole_coupling_size_MHz": 1.99, "highest_NQR_line_MHz": 0.577}, "O4": {"Vzz_1e21_V_per_m2": -3.28, "asymmetry": 0.69, "isotope": "17O", "quadrupole_coupling_size_MHz": 2.03, "highest_NQR_line_MHz": 0.564}, "O5": {"Vzz_1e21_V_per_m2": -2.31, "asymmetry": 0.21, "isotope": "17O", "quadrupole_coupling_size_MHz": 1.43, "highest_NQR_line_MHz": 0.426}, "O6": {"Vzz_1e21_V_per_m2": 1.57, "asymmetry": 0.54, "isotope": "17O", "quadrupole_coupling_size_MHz": 0.971, "highest_NQR_line_MHz": 0.277}, "O7": {"Vzz_1e21_V_per_m2": -2.73, "asymmetry": 0.63, "isotope": "17O", "quadrupole_coupling_size_MHz": 1.69, "highest_NQR_line_MHz": 0.475}, "O8": {"Vzz_1e21_V_per_m2": 2.16, "asymmetry": 0.82, "isotope": "17O", "quadrupole_coupling_size_MHz": 1.34, "highest_NQR_line_MHz": 0.364}, "O9": {"Vzz_1e21_V_per_m2": 1.74, "asymmetry": 0.36, "isotope": "17O", "quadrupole_coupling_size_MHz": 1.08, "highest_NQR_line_MHz": 0.315}, "O10": {"Vzz_1e21_V_per_m2": 1.66, "asymmetry": 0.29, "isotope": "17O", "quadrupole_coupling_size_MHz": 1.03, "highest_NQR_line_MHz": 0.304}, "O11": {"Vzz_1e21_V_per_m2": 2.83, "asymmetry": 0.41, "isotope": "17O", "quadrupole_coupling_size_MHz": 1.75, "highest_NQR_line_MHz": 0.509}, "O12": {"Vzz_1e21_V_per_m2": -2.97, "asymmetry": 0.78, "isotope": "17O", "quadrupole_coupling_size_MHz": 1.84, "highest_NQR_line_MHz": 0.505}}}, "ground_state": {"method": "r²SCAN+U", "program": "dft", "energy_above_hull_meV_per_atom": 65, "magnetic_order": "antiferromagnetic"}, "notes_on_the_results": {"notes": ["By Löwdin's projections, Nb1's d orbitals hold 3.02 electrons, and dxy + dx²−y² − (dxz + dyz)/2 − dz² is +0.09, with z along the axis of Vzz; Nb2's d orbitals hold 3.05 electrons, and dxy + dx²−y² − (dxz + dyz)/2 − dz² is +0.06, with z along the axis of Vzz; Nb3's d orbitals hold 3.01 electrons, and dxy + dx²−y² − (dxz + dyz)/2 − dz² is −0.06, with z along the axis of Vzz. These counts move charge from anions to cations, so they compare only between sites with like neighbours, and to about 0.03 electron. A positive imbalance makes Vzz more positive, but uneven p orbitals, which aren't counted, often outweigh it.", "Where the asymmetry is near 1, Vzz's sign and axis say little.", "The remaining notes are on the crystal's structure and ground state.", "Learned potentials relaxed some other structures of this formula and put them higher, and DFT didn't calculate them, so one may still be lower."]}, "run_times": {"this_property": ["r²SCAN+U single point with electric field gradients (36 atoms, 96 k-points, spin-polarised): 2.6 min on 16 vCPUs (AMD EPYC).", "r²SCAN+U single point (36 atoms, 96 k-points, spin-polarised): 2.9 min on 16 vCPUs (AMD EPYC).", "Together these used 87 vCPU-minutes."]}}